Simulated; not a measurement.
{"formula": "Cu2O(SO4)", "space_group": "C2/m", "property": "surface energy and band edges", "of": {"face": "(1 1 -1)", "termination": "half a plane of Cu, with O at 0.12 Å, O at 0.36 Å, S at 1.05 Å and CuO2 at 1.70 Å beneath it as cut"}, "method": {"name": "r²SCAN on a slab, with HSE06 for the band edges that are marked so", "program": "dft", "known_error": "Magnets with a gap are untested, and on ten faces of other crystals ionisation energies were on average 0.8 eV too low in r²SCAN and 0.4 eV off in HSE06, and up to 1.7 and 1.1 too low."}, "notes": ["The slab was started in the crystal's magnetic order, and no other was tried at the face.", "The band edges are the crystal's own, and leave out the face's states in the gap.", "The moments are sizes, for each element's outermost atoms, however deep those lie. Each is within a sphere whose radius is about 0.4 of its atom's shortest bond, so a change in that bond at the face changes the value by that alone.", "The cut leaves half of one plane on each side, and a face that ends in a whole plane can have very different values.", "The cut breaks 10.0 Cu–O (1.88 to 2.16 Å) bonds per nm², besides 7.5 Cu–O (2.53 to 2.56 Å) contacts, for the two new faces together.", "The slab's atoms weren't shaken in DFT, so any distortion that orders the orbitals at the face may have been missed. In our tests with a U on six faces whose ions have a choice of orbitals, shaking lowered two surface energies, by 12 and 23%.", "The slab is bare and stoichiometric. A learned potential (PET-OMat) chose its cut and starting positions, from which r²SCAN relaxed it, with its middle held. A reconstruction may have been missed.", "The remaining notes are on the crystal's structure and ground state.", "r²SCAN can choose the wrong magnetic order, or give one to a crystal that really has none."], "caution": "Some of these results are doubtful; see the notes after them.", "values": {"surface_energy_J_per_m2": 0.53, "ionisation_energy_eV": 6.86, "electron_affinity_eV": 5.75, "ionisation_energy_hse06_eV": 7.95, "electron_affinity_hse06_eV": 4.47, "gap_at_face_eV": 0.42, "filled_surface_states_above_valence_top_eV": 0.23, "empty_surface_states_below_conduction_bottom_eV": 0.45, "tensile_surface_stress_averaged_over_directions_N_per_m": -0.1, "outer_atoms_move_out_from_slab_middle_A": {"Cu": -0.59}, "moment_within_spheres_of_topmost_atoms_μB": {"Cu": 0.55}, "their_moment_within_spheres_in_the_crystal_μB": {"Cu": 0.64}}, "structure": {"cell": {"a": 9.352, "b": 6.302, "c": 7.67, "beta": 122.55}, "sites": [["Cu", "4e", 0.25, 0.25, 0], ["Cu", "4i", 0.0723, 0, 0.2183], ["S", "4i", 0.4014, 0, 0.6842], ["O", "4i", 0.1505, 0, 0.0214], ["O", "4i", 0.2975, 0, 0.4571], ["O", "4i", 0.3012, 0, 0.7782], ["O", "8j", 0.0137, 0.3076, 0.7494]], "relaxed_in": "r²SCAN", "starting_structure": "a measured one from the Crystallography Open Database", "slab": {"atoms": 160, "thickness_A": 23.8, "surface_cell": {"a": 8.31, "b": 9.93, "gamma": 75.8}}}, "ground_state": {"method": "r²SCAN", "program": "dft", "energy_above_hull_meV_per_atom": 17, "magnetic_order": "antiferromagnetic"}, "notes_on_the_results": {"notes": ["Relaxing moves Cu atoms by up to 1.1 Å, so the values are of a face that has rearranged, and may no longer end as it was cut.", "The remaining notes are on the crystal's structure and ground state.", "In its magnetic order, a distortion shifts atoms by up to 0.02 Å, which is averaged out in the structure that is given.", "Without a U, the gap in r²SCAN of a compound with moments on an open d shell can be several times too narrow."]}, "run_times": {"this_property": ["The learned potential PET-OMat, first guess at the structure, which DFT may not use (32 atoms): 10 s on 4 vCPUs (Intel Xeon).", "The learned potential PET-OMat, screening and relaxations of candidate slabs, 4 runs: from 4.0 min (at most 96 atoms, 1 face) to 11 min (at most 200 atoms, 7 faces) on 16 vCPUs (Intel Xeon), summing to 28 min.", "r²SCAN relaxation in a fixed cell, 6 runs (spin-polarised, cell with vacuum): from 80 s (64 atoms, 6 k-points, 6 steps) to 14 min (160 atoms, 9 k-points, 8 steps) on 16 vCPUs (AMD EPYC), summing to 29 min.", "r²SCAN single point, 12 runs (spin-polarised): from 32 s (32 atoms, 90 k-points) to 7.4 min (160 atoms, 12 k-points, cell with vacuum) on 16 vCPUs (AMD EPYC), summing to 23 min.", "r²SCAN single point with band energies, 4 runs (spin-polarised): from 16 s (32 atoms, 24 k-points, bands at 1 k-point) to 14 min (160 atoms, 12 k-points, bands at 17 k-points, cell with vacuum) on 16 vCPUs (AMD EPYC), summing to 24 min.", "HSE06 single point with band energies (32 atoms, 24 k-points, bands at 3 k-points, spin-polarised): 3.0 min on 16 vCPUs (AMD EPYC).", "HSE06 single point, 3 runs (spin-polarised, cell with vacuum): from 4.7 min (64 atoms, 6 k-points) to 7.1 min (96 atoms, 4 k-points) on 16 vCPUs (AMD EPYC), summing to 17 min.", "Together these used 33 vCPU-hours.", "These runs were for 3 cuts of its faces together."]}}